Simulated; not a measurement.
{"formula": "Ba2YCu2CoO7", "space_group": "Pmmm", "property": "relaxed structure and formation energy", "method": {"name": "r²SCAN+U (U = 3 eV on Cu and 2.3 eV on Co)", "program": "dft", "known_error": "On oxides, oxysalts and halides of mono- and divalent Cu in our tests, each left out of the fit of its elements' energies, it missed measured formation enthalpies by 0.02 eV per atom on average. Its competing phases and elements may have used any of our builds. Put on one zero, their energies agreed within 0.13 meV per atom in nine of ten, but about one magnetic run in fifty ended in another state."}, "notes": ["A learned potential took the relaxation's first steps, and DFT finished it. No distortion of lower symmetry was looked for, except any that an order of spins or orbitals brings, so the crystal may be unstable against one.", "The hull is built from a list of measured and predicted phases of these elements, in the same method. Most of those were relaxed by a learned potential and then loosely by DFT, which in a few left the potential's cell as it was.", "The energies of the metals with a U, and of O₂, F₂ and Cl₂, each have a shift that is fitted to measured formation enthalpies.", "A label such as O1 counts that element's sites, in the structure's order.", "Our list of phases has no other structure of this formula, so none was compared.", "The relaxed crystal is itself among the listed phases, one from the Materials Project.", "Its gap is called direct or indirect in the zone of the magnetic cell, which is twice as large as the crystal's primitive cell and folds its bands.", "In our tests on ten oxides and oxychlorides of divalent Cu, the gap in r²SCAN with a U missed measured ones by 0.4 eV on average, and was from 1.0 too narrow to 0.4 too wide.", "r²SCAN+U can choose the wrong magnetic order, or give one to a crystal that really has none.", "Where Cu is beyond divalent, the gap and the moments can be false: r²SCAN with a U gave both to LaCuO₃, whose films are paramagnetic metals (Wang et al., arXiv:2504.07369, 2025)."], "caution": "Some of these results are doubtful; see the notes after them.", "values": {"formation_energy_eV_per_atom": -2.173, "energy_above_hull_meV_per_atom": 24, "band_gap_eV": 0.47, "gap_is_direct": false, "least_direct_gap_eV": 0.58, "density_g_per_cm3": 6.3, "volume_Å3_per_atom": 13.41, "magnetic_order": "antiferromagnetic", "kind_of_order_is_decided_in_this_method": true, "net_moment_μB_per_formula_unit": 0.0, "dimensions_of_bonding": 3, "is_polar": false, "nearest_neighbours_Å": {"Co–O": 1.8, "Cu–O": 1.94, "Y–O": 2.39, "Ba–O": 2.76}, "neighbours": {"Ba": "10 O (4 at 2.76, 2 at 2.93 and 4 at 2.94 Å)", "Y": "8 O (4 at 2.39 and 4 at 2.41 Å) [YO₈ cube]", "Cu": "5 O (4 at 1.94 and 1 at 2.43 Å) [CuO₅ square pyramid]", "Co": "4 O (2 at 1.80 and 2 at 1.93 Å) [CoO₄ square]", "O1": "2 Co at 1.93 Å (180° apart) and 4 Ba at 2.93 Å", "O2 and O3": "2 Cu at 1.94 Å (168 to 169° apart), 2 Y at 2.39 to 2.41 Å and 2 Ba at 2.94 Å", "O4": "1 Co at 1.80 Å, 1 Cu at 2.43 Å (Co–O–Cu 180°) and 4 Ba at 2.76 Å"}, "shortest_distances_of_other_pairs_Å": {"Y–Cu": 3.18, "Cu–Cu": 3.25, "Ba–Cu": 3.4, "Ba–Co": 3.51, "Ba–Y": 3.65, "Ba–Ba": 3.85, "Y–Y": 3.85, "Co–Co": 3.85}, "lowest_mixture_of_other_formulas": [{"formula": "Ba6Y2Co4O15", "space_group": "P2/c", "share_of_atoms": 0.519, "formation_energy_eV_per_atom": -2.565, "structure_is_from": "the Materials Project"}, {"formula": "CuO", "space_group": "C2/c", "share_of_atoms": 0.231, "formation_energy_eV_per_atom": -0.813, "structure_is_from": "the Materials Project"}, {"formula": "BaY2CuO5", "space_group": "Pnma", "share_of_atoms": 0.173, "formation_energy_eV_per_atom": -3.066, "structure_is_from": "the Materials Project"}, {"formula": "BaCuO2", "space_group": "Cmcm", "share_of_atoms": 0.077, "formation_energy_eV_per_atom": -1.914, "structure_is_from": "the Materials Project"}], "energy_above_that_mixture_meV_per_atom": 24}, "structure": {"cell": {"a": 3.852, "b": 3.868, "c": 11.702}, "sites": [["Ba", "2q", 0, 0, 0.3117], ["Y", "1a", 0, 0, 0], ["Cu", "2t", 0.5, 0.5, 0.1388], ["Co", "1h", 0.5, 0.5, 0.5], ["O", "1d", 0.5, 0, 0.5], ["O", "2r", 0, 0.5, 0.1223], ["O", "2s", 0.5, 0, 0.1216], ["O", "2t", 0.5, 0.5, 0.3466]], "relaxed_in": "r²SCAN+U (U = 3 eV on Cu and 2.3 eV on Co)", "before_relaxation": {"source": "a calculated one from the Materials Project", "space_group": "Pmmm", "cell": {"a": 3.866, "b": 3.919, "c": 11.82}, "sites": [["Ba", "2q", 0, 0, 0.3162], ["Y", "1a", 0, 0, 0], ["Cu", "2t", 0.5, 0.5, 0.1402], ["Co", "1h", 0.5, 0.5, 0.5], ["O", "1d", 0.5, 0, 0.5], ["O", "2r", 0, 0.5, 0.1222], ["O", "2s", 0.5, 0, 0.122], ["O", "2t", 0.5, 0.5, 0.3474]]}}, "notes_on_the_results": {"notes": ["Through its 10 O, Ba shares faces with 4 Ba, 1 Y and 4 Cu, edges with 1 Ba and 4 Co, and corners with 6 Ba and 4 Y. Through its 8 O, Y shares faces with 2 Ba, edges with 4 Y and 8 Cu, and corners with 8 Ba. Through its 5 O, Cu shares faces with 4 Ba, edges with 4 Y, and corners with 4 Cu (Cu–O–Cu 168 to 169°) and 1 Co. Through its 4 O, Co shares edges with 8 Ba, and corners with 2 Cu and 2 Co (Co–O–Co 180°).", "The formation energy is relative to bcc Ba, hcp Y (ferromagnetic in r²SCAN, unlike the real metal; the moments lower that metal by about 40 meV per Y atom), Cu's fitted energy, Co's fitted energy and O₂'s fitted energy.", "Occupations of the d shells' natural orbitals, out of 1 for each spin, with U = 2.3 eV on Co and 3 eV on Cu: Cu, majority 1.00 × 3, 0.98, 0.97 and minority 1.00 × 3, 0.97, 0.43; Co, majority 1.00 × 3, 0.96, 0.58 and minority 1.00, 0.94, 0.41, 0.17, 0.16.", "The electrons with a U may settle in several states, and this is the lowest that a search found in this cell. The orbitals with a U have less symmetry than the starting structure, and the atoms were free to follow."]}, "run_times": {"relaxation_and_ground_state": ["The learned potential PET-OMat, first guess at the structure, which DFT may not use (13 atoms): 8 s on 4 vCPUs (AMD EPYC).", "r²SCAN+U single point, 5 runs: from 16 s to 23 s (both of those: 13 atoms, 50 k-points, spin-polarised) on 4 vCPUs (AMD EPYC), summing to 1.7 min.", "r²SCAN+U single point, 17 runs (spin-polarised, light settings): from 15 s (13 atoms, 144 k-points) to 28 s (26 atoms, 72 k-points) on 16 vCPUs (AMD EPYC), summing to 6.5 min.", "r²SCAN+U search for the lowest filling of the orbitals, 2 runs (spin-polarised, light settings): 19 s (26 atoms, 9 k-points) and 4.6 min (13 atoms, 18 k-points) on 4 vCPUs (AMD EPYC).", "r²SCAN+U relaxation, 9 runs (spin-polarised): from 45 s (13 atoms, 240 k-points, 7 steps) to 2.0 min (26 atoms, 120 k-points, 8 steps) on 16 vCPUs (AMD EPYC), summing to 10 min.", "r²SCAN+U single point with band energies, 2 runs (26 atoms, 128 k-points, spin-polarised): 35 s (bands at 26 k-points) and 79 s (bands at 115 k-points) on 16 vCPUs (AMD EPYC).", "Together these used 5.4 vCPU-hours."]}}